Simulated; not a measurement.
{"formula": "RbNaLiBi", "space_group": "R3m", "property": "electric field gradients and quadrupole couplings", "method": {"name": "r²SCAN+rVV10", "program": "dft", "known_error": "In our tests on 74 crystals, 83 quadrupole couplings of various elements lay typically 10% from the measured ones, and within 25% four times in five, though small ones can be far off."}, "notes": ["The gradients are for atoms at rest. Vzz is the tensor's principal value of largest size. A coupling is the size of eQVzz/h, for the isotope's tabulated quadrupole moment Q (Stone, IAEA, INDC(NDS)-0833, 2021, and for Bi arXiv:2503.19488). The gradients are calculated with harder PAW data than usual, which can change the gradients at elements other than Bi by about a tenth.", "Spin–orbit coupling is left out, which can move the gradients at and beside Bi. In our tests it moved some heavy elements' by next to nothing, and Bi's in Bi₂Se₃ by over half.", "The remaining notes are on the crystal's structure and ground state.", "Without spin–orbit coupling, the gap in r²SCAN+rVV10 of a compound of Pb, Bi or Po can be far wider than the real one, as it is in PbTe and Bi₂Te₃."], "structure": {"cell": {"a": 5.139, "c": 19.258}, "sites": [["Rb", "3a", 0, 0, 0], ["Na", "3a", 0, 0, 0.1849], ["Li", "3a", 0, 0, 0.4663], ["Bi", "3a", 0, 0, 0.7968]], "relaxed_in": "r²SCAN+rVV10", "starting_structure": "a calculated one from the Alexandria database"}, "values": {"sites": {"Rb": {"Vzz_1e21_V_per_m2": -4.06, "asymmetry": 0.0, "isotope": "87Rb", "quadrupole_coupling_size_MHz": 13.1, "highest_NQR_line_MHz": 6.55}, "Na": {"Vzz_1e21_V_per_m2": 1.9, "asymmetry": 0.0, "isotope": "23Na", "quadrupole_coupling_size_MHz": 4.78, "highest_NQR_line_MHz": 2.39}, "Li": {"Vzz_1e21_V_per_m2": 0.197, "asymmetry": 0.0, "isotope": "7Li", "quadrupole_coupling_size_MHz": 0.19, "highest_NQR_line_MHz": 0.095}, "Bi": {"Vzz_1e21_V_per_m2": 20.5, "asymmetry": 0.0, "Vzz_axis": "along c", "isotope": "209Bi", "quadrupole_coupling_size_MHz": 209, "highest_NQR_line_MHz": 34.9}}}, "ground_state": {"method": "r²SCAN+rVV10", "program": "dft", "energy_above_hull_meV_per_atom": 56, "magnetic_order": "none"}, "notes_on_the_results": {"notes": ["By Löwdin's projections, Bi's p orbital along the axis of Vzz holds 1.56 electrons, and the two across it 1.59 each on average. These counts move charge from anions to cations, so they compare only between sites with like neighbours, and to about 0.03 electron. In our tests an imbalance of under 0.2 electron followed the gradient poorly."]}, "run_times": {"this_property": ["r²SCAN+rVV10 single point with electric field gradients, 2 runs (4 atoms, 800 eV cutoff): 29 s (3,125 k-points) and 1.8 min (8,575 k-points) on 16 vCPUs (Intel Xeon).", "r²SCAN+rVV10 single point (4 atoms, 1,568 k-points): 1.7 min on 4 vCPUs (Intel Xeon).", "Together these used 43 vCPU-minutes."]}}